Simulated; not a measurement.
{"formula": "TmAu3Al7", "space_group": "R-3c", "property": "optical response and colour of a metal", "method": {"name": "r²SCAN", "program": "our DFT code", "known_error": "In our tests on 21 metals, its reflectance near 633 nm missed the measured one by 4 percentage points in the median, but by 19 to 28 in copper, TiN and AuAl₂, and in an earlier test by 38 in VN."}, "notes": ["The spectrum is that of independent particles, without local fields or spin–orbit coupling. The free electrons' damping isn't calculated, but taken as 0.1 eV. The transitions between bands are smeared by 0.1 eV, and their lifetimes, which would smooth peaks and dips, are left out.", "A reflectance is a flat surface's at normal incidence, and the colour is that of its mirror reflection in daylight. They and ε are means over polarisations. The film is free-standing and has that mean ε, and the sunlight is AM1.5G. The sphere is far smaller than the wavelength, and a value for a range is a mean over photon energy.", "r²SCAN puts the filled d bands of Au too high, so any transitions from them begin too low, in a true metal by some tenths of an eV. The 4f electrons of Tm are held in the core, so every transition from or to them is missing.", "The lowest plasmon is taken as the first energy at which ε₁ rises through zero with an ε₂ under 2, or under 5 if that zero is sharp. The strongest peak of energy loss can lie far higher. Over 8 eV ε₁ often grazes zero, so the plasmon can be many eV wide, and another zero could have counted. Its energy hasn't been tested against measurement.", "The remaining notes are on the crystal's structure and ground state.", "Tm is calculated as trivalent, with its 4f electrons held in the core, so their moment and levels are left out. Its PAW file is pslibrary's, regenerated with an added f projector that was set by agreement with VASP.", "The ground state's values with spin–orbit coupling are our DFT code's without it, plus the changes that VASP finds in r²SCAN, since our DFT code can't add it with our PAW files that hold 4f electrons in the core."], "values": {"unscreened_plasma_energy_of_free_electrons_eV": 3.6, "least_unscreened_plasma_energy_over_polarisations_eV": 2.4, "polarisation_of_plasmon_and_onset": "across c", "lowest_plasmon_eV": 15.71, "interband_onset_eV": null, "reflectance_percent": {"450 nm": 59, "550 nm": 58, "633 nm": 58, "650 nm": 58}, "permittivity_at_633_nm": {"ε1": 9.6, "ε2": 34}, "interband_ε2": {"0.5 eV": 20, "0.75 eV": 20, "1 eV": 23, "1.25 eV": 30, "1.5 eV": 29, "2 eV": 33, "3 eV": 22, "5 eV": 6.9}, "colour_CIELAB": {"L*": 81, "a*": 0, "b*": 0, "C*": 0}, "sunlight_absorbed_by_an_opaque_piece_percent": 43, "daylight_through_a_10_nm_film_percent": 14, "width_of_hyperbolic_range_eV": 0.0, "absorption_of_a_small_sphere_in_water_um2_per_um3": {"400 to 700 nm": 9.6, "700 to 1350 nm": 3.4}, "mean_interband_ε2_from_800_to_2500_nm": 24}, "structure": {"cell": {"a": 8.026, "c": 20.908}, "sites": [["Tm", "6b", 0, 0, 0], ["Au", "18e", 0.3261, 0, 0.25], ["Al", "6a", 0, 0, 0.25], ["Al", "36f", 0.0099, 0.2052, 0.1372]], "relaxed_in": "r²SCAN", "starting_structure": "a measured one from the Crystallography Open Database"}, "ground_state": {"method": "r²SCAN", "program": "our DFT code", "energy_above_hull_meV_per_atom": 0, "magnetic_order_without_4f_moments": "none"}, "notes_on_the_results": {"notes": ["The free electrons' plasma energy is 3.60 eV (4.1 across c and 2.4 along c). The plasmon is given for light polarised across c, where the crystal conducts best. That polarisation's ε₁ first rises through zero at 0.72 eV, but with an ε₂ of 28 that is too damped to count as a plasmon. The lowest zero that is sharp, or has little loss, is the plasmon at 15.71 eV.", "Up to 8 eV, the mean ε₂ of the transitions between bands has a local peak of 33 at 2.0 eV. For light polarised across c, the ε₂ of the transitions between bands is already over 1 at 0.3 eV, the lowest energy that is looked at, so no onset is given. A clear window, in which it stays under 1 just above the plasmon, is looked for only where the plasmon lies under 5 eV.", "The absorption of a small sphere of it in water has no strong, clear peak between 0.5 and 5 eV, but rises to 64 μm² per μm³ by 5 eV. The sphere's plasmon needs ε₁ near −3.5 and a small ε₂.", "From 2.41 eV to 2.98 eV, ε₁ is negative for one polarisation and positive for another, and that is the widest of several such stretches. But to count as hyperbolic it has to be larger in size than ε₂ in both, and no such range is 0.05 eV wide. Within that stretch it comes nearest at 2.57 eV, where ε is −3.1 + 27i across c and 3.3 + 27i along c."]}, "run_times": {"this_property": ["Our DFT code, r²SCAN single point with independent-particle optics (22 atoms, 196 k-points, 124 empty bands): 13 min on 16 vCPUs (AMD EPYC)."]}}